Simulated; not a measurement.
{"formula": "AlTeSe4", "space_group": "P2/m", "property": "orbital make-up of the electronic states", "method": {"name": "r²SCAN+rVV10, with Löwdin's projections of the states", "program": "our DFT code", "known_error": "In our tests on 61 crystals, our DFT code and VASP agreed within 0.05 eV on a centre and 1 point on a share nine times in ten, but another choice of orbitals often changes a share by 10 to 60% of itself, and typically moves a centre by 0.1 eV, or by 0.3 for an early metal's d and 0.7 for a metal's p."}, "notes": ["Our DFT code projects the states on free atoms' orbitals, made orthogonal by Löwdin's method, and our own script averages over energy, so counts and shares are approximate.", "A shell's centre is the mean energy of the middle 80% of its filled states, over all its element's atoms, and its marks are the means around their 10% and 90% points. Its count includes its share of the bonds, so a formally empty shell has one too.", "Energies are from the Fermi level, and states are counted down to −17 eV. A shell may have gaps between its marks, so its centre is a mean and needn't be a level. Weight in a distant band can pull a mark far out, and the centre too.", "Densities of states are of both spins, and are converged to about 5%, except beside narrow peaks and in dips. Those at the Fermi level are averaged over about 0.1 eV, so beside a steep edge they take in its tail.", "The rest of the states lies in shells that aren't named, such as most elements' outer s, or in no orbital, as between the atoms.", "These states are calculated without spin–orbit coupling, which would split Se 4p and Te 5p."], "values": {"filled_shells": {"Al 3p": {"electrons_per_atom": 1.8, "centre_eV": null, "lower_mark_eV": null, "upper_mark_eV": -1.6}, "Te 5s": {"electrons_per_atom": 1.8, "centre_eV": -12.04, "lower_mark_eV": -15.3, "upper_mark_eV": -5.1}, "Te 5p": {"electrons_per_atom": 3.2, "centre_eV": null, "lower_mark_eV": null, "upper_mark_eV": -2.6}, "Se 4p": {"electrons_per_atom": 4.4, "centre_eV": -2.44, "lower_mark_eV": -5.5, "upper_mark_eV": -0.6}}, "states_at_the_fermi_level_per_eV_per_atom": 0.3, "mean_states_per_eV_per_atom_in_ranges_from_the_fermi_level": {"−1.5 to 0 eV": 0.79, "−0.3 to 0 eV": 0.32, "0 to 0.3 eV": 0.34, "0 to 1.5 eV": 0.12}, "shares_at_the_fermi_level_percent": {"Se 4p": 82, "Te 5s": 12, "Te 5p": 2, "Al 3p": 1, "the rest": 4}, "states_at_the_fermi_level_per_eV_per_atom_of_its_element": {"Al 3p": 0.009, "Te 5s": 0.21, "Te 5p": 0.042, "Se 4p": 0.36}}, "structure": {"cell": {"a": 6.47, "b": 3.704, "c": 6.594, "beta": 109.67}, "sites": [["Al", "1a", 0, 0, 0], ["Te", "1e", 0.5, 0.5, 0], ["Se", "2m", 0.2216, 0, 0.7417], ["Se", "2n", 0.2321, 0.5, 0.2402]], "relaxed_in": "r²SCAN+rVV10", "starting_structure": "a calculated one from the Alexandria database"}, "ground_state": {"method": "r²SCAN+rVV10", "program": "our DFT code", "energy_above_hull_meV_per_atom": 80, "magnetic_order": "none"}, "notes_on_the_results": {"notes": ["Part of Al 3p lies far down, among the s bands, which pull its lower mark down to −13.8 eV, and can pull its centre too, which comes out at −6.45 eV, so neither is given as a value.", "Part of Te 5p lies far down, among the s bands, which pull its lower mark down to −11.4 eV, and can pull its centre too, which comes out at −5.21 eV, so neither is given as a value.", "Within 1.5 eV of the Fermi level the density of states, per eV and atom and averaged over about 0.1 eV, is highest (0.96) at −0.95 eV. It stays above half of that from −2.83 to −0.28 eV, which reaches beyond those 1.5 eV. Unaveraged, it is under 0.002, as in a gap or a very light band, from about +0.72 to +1.32 eV."]}, "run_times": {"this_property": ["Our DFT code, r²SCAN+rVV10 single point with density of states (6 atoms, 360 k-points, 2,178-point k-mesh for the density of states): 22 s on 16 vCPUs (AMD EPYC)."]}}